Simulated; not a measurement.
{"formula": "BaTiO3", "space_group": "Amm2", "property": "elastic stiffness", "method": {"name": "r²SCAN, from the stresses under small strains with the atoms relaxed, at 0 K", "program": "dft", "known_error": "In our tests of r²SCAN on semiconductors and insulators without moments, the bulk modulus was typically 6% from the measured one (167 crystals), and the shear modulus 4%, mostly too high (57)."}, "notes": ["The remaining notes are on the crystal's structure and ground state.", "The gap in r²SCAN is typically 20 to 30% too narrow, by our tests."], "caution": "Some of these results are doubtful; see the notes after them.", "values": {"bulk_modulus_GPa": null, "shear_modulus_GPa": null, "young_modulus_GPa": null, "poisson_ratio": null, "elastically_stable": null, "elastic_constants_GPa": null, "density_g_per_cm3": 5.95}, "measured": ["The measured bulk modulus is 116 GPa, with its pressure derivative fixed at 4, at 225 K, by neutron diffraction under pressure, on a powder (Bull et al., 2021).", "Crystals usually soften as they warm, so a modulus that is measured at room temperature tends to lie below the true one at 0 K.", "Measured on BaTiO3 (P4mm): density 6.017 g/cm³ (theoretical (fully dense) density).", "Measured on BaTiO3 (phase II): density 6.02 g/cm³ (calculated density, as from X-ray cell).", "Measured on BaTiO3 (P4mm): density 6.02 g/cm³ (300 K)."], "structure": {"cell": {"a": 3.963, "b": 5.716, "c": 5.749}, "sites": [["Ba", "2a", 0, 0, 0], ["Ti", "2b", 0.5, 0, 0.4844], ["O", "2a", 0, 0, 0.5181], ["O", "4e", 0.5, 0.243, 0.2713]], "relaxed_in": "r²SCAN", "starting_structure": "a measured one from the Crystallography Open Database"}, "ground_state": {"method": "r²SCAN", "program": "dft", "energy_above_hull_meV_per_atom": 0, "magnetic_order": "none"}, "notes_on_the_results": {"notes": ["Two cells with opposite strains lie on average 0.22 meV per atom lower than they would if their stress were linear in the strain, so the stresses give no reliable elastic constants. That happens where the structure is a shallow saddle at 0 K, so that a small strain of either sign tips its atoms off their places.", "A linear fit to the stresses all the same gives, in GPa, C₁₁ = 293, C₁₂ = 103, C₁₃ = 96.3, C₂₂ = 249, C₂₃ = 0.0, C₃₃ = 203, C₄₄ = 18.7, C₅₅ = 93.1, C₆₆ = 124 (atoms relaxed under strains of about 1%, x along a and y in the plane of a and b). Hill's mean of those gives a bulk modulus of 119 GPa and a shear modulus of 67.3 GPa. These numbers may be far off, and don't count as results."]}, "run_times": {"this_property": ["r²SCAN relaxation in a fixed cell for the elastic constants, 7 runs (5 atoms, 250 k-points): from 10 s (1 step) to 54 s (7 steps) on 4 vCPUs, summing to 3.1 min."]}}